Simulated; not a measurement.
{"formula": "K3Cu3As2", "space_group": "R-3m", "property": "electric field gradients and quadrupole couplings", "method": {"name": "r²SCAN", "program": "dft", "known_error": "In our tests on 74 crystals, 83 quadrupole couplings of various elements lay typically 10% from the measured ones, and within 25% four times in five, though small ones can be far off."}, "notes": ["The gradients are for atoms at rest. Vzz is the tensor's principal value of largest size. A coupling is the size of eQVzz/h, for the isotope's tabulated quadrupole moment Q (Stone, IAEA, INDC(NDS)-0833, 2021). A site's number counts its element's sites in the structure's order.", "The remaining notes are on the crystal's structure and ground state.", "The gap in r²SCAN is typically 20 to 30% too narrow, by our tests."], "values": {"sites": {"K1": {"Vzz_1e21_V_per_m2": -1.1, "asymmetry": 0.0, "isotope": "39K", "quadrupole_coupling_size_MHz": 1.6, "highest_NQR_line_MHz": 0.801}, "K2": {"Vzz_1e21_V_per_m2": 1.21, "asymmetry": 0.0, "isotope": "39K", "quadrupole_coupling_size_MHz": 1.76, "highest_NQR_line_MHz": 0.881}, "Cu": {"Vzz_1e21_V_per_m2": -8.67, "asymmetry": 0.14, "Vzz_axis": "towards a neighbouring As", "isotope": "63Cu", "quadrupole_coupling_size_MHz": 46.1, "highest_NQR_line_MHz": 23.1}, "As": {"Vzz_1e21_V_per_m2": 0.56, "asymmetry": 0.0, "isotope": "75As", "quadrupole_coupling_size_MHz": 4.24, "highest_NQR_line_MHz": 2.12}}}, "structure": {"cell": {"a": 5.749, "c": 20.505}, "sites": [["K", "3a", 0, 0, 0], ["K", "6c", 0, 0, 0.4105], ["Cu", "9d", 0.5, 0, 0.5], ["As", "6c", 0, 0, 0.2469]], "relaxed_in": "r²SCAN", "starting_structure": "a calculated one from the Materials Project"}, "ground_state": {"method": "r²SCAN", "program": "dft", "energy_above_hull_meV_per_atom": 0, "magnetic_order": "none"}, "notes_on_the_results": {"notes": ["Among the atoms of Cu, Vzz lies along 3 different directions.", "By Löwdin's projections, Cu's d orbitals hold 9.82 electrons, and dxy + dx²−y² − (dxz + dyz)/2 − dz² is +0.12, with z along the axis of Vzz. These counts move charge from anions to cations, so they compare only between sites with like neighbours, and to about 0.03 electron. A positive imbalance makes Vzz more positive, but uneven p orbitals, which aren't counted, often outweigh it."]}, "run_times": {"this_property": ["r²SCAN single point with electric field gradients (8 atoms, 245 k-points): 9 s on 4 vCPUs (AMD EPYC).", "r²SCAN single point (8 atoms, 245 k-points): 10 s on 4 vCPUs (AMD EPYC).", "Together these used 76 vCPU-seconds."]}}